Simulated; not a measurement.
{"subject": "A step of wet etching: the Mo–O bond of MoO₂(OH)–OMoO₂OH, attacked in water by HF, with 6 further water molecules", "context": "The cluster is a free molecule that stands for one site of MoO₃, as on the metal in an oxidising bath, with no lattice to hold it. A metal starts with at most four neighbours here, fewer than it has in many solids, and so may react far more easily than its film. Its levels include its uptake of water, which is taken to be fast, so they aren't like for like with a nonmetal's. It can take up only the case's own few waters, which it shares with any second metal, so it may still have too few. The etchant is met in dilute HF. Clusters and etchants are crossed systematically, so this needn't be a workable etch, and one step's rate isn't a film's etch rate.", "cluster_smiles": "[O]=[Mo](=[O])([OH])[O:2][Mo:1](=[O])(=[O])[OH]", "etchant_smiles": "[FH:3]", "numbered_atoms": "1 is the centre, 2 leaves it, and 3 or an atom like it attacks. Protons on N, O, S and halogens are free to move, so the names are of the starting forms.", "total_charge": 0, "method": {"search": "A learned potential (OrbMol-v2), with a correction for the solvent that we fitted to DFT, searched at random for the complexes, intermediates and saddles, with protons passing directly or by way of the other molecules. It kept only paths on which the named etchant breaks the named bond, though a water may bind the centre too, and which leave the cluster's other bonds whole. So an attack by another of the molecules, on another bond or on a capping group may be faster. It also left out structures with a further bridge to a metal, which can be much lower. Most of that search ran on a quicker network that we taught to copy the potential, which then refined the lowest. A second search tried more of the waters on each metal, and other ways of sharing them and their protons, at the minima and saddles of the likelier paths, and a third did so again at those that then seemed to decide the barrier. DFT converged those that seemed clearly lower, and ωB97M-V chose among them. B3LYP-D4 binds each of a metal's ligands about 10 kJ/mol more weakly than ωB97M-V. That, and its liking for H₃O⁺, were then allowed for in choosing those forms, the paths and the side wells. All structures are closed shells, so no path by way of radicals, or of the solid's own electrons and holes, was searched.", "structures_and_vibrations": "B3LYP-D4 in PySCF, in a C-PCM continuum of water with SMD's radii (but at least 2 Å for metals), then converged the lowest candidates, followed each saddle downhill to both its ends by relaxations in short steps, and gave the vibrations, by differences of its forces. Its basis is def2-SVP on H to F, and def2-TZVP on heavier atoms without the main groups' f functions, with diffuse functions on N, chalcogens and halogens. Every structure, vibration and energy here is from DFT or beyond. ", "energies": "Final energies are single points by PySCF, in the def2-TZVPD basis with density fitting, in SMD's continuum of water at 25 °C, with SMD18's radii for Br and I and at least 2 Å for each metal. Elements past Kr have def2's scalar-relativistic core potentials, and there is no other relativity, no spin–orbit coupling and no counterpoise correction. The second continuum is C-PCM, with 1.2 times the van der Waals radii (1.32 Å for H, and at least 2.4 Å for metals) and no surface tensions. The values in a vacuum are on the same structures. There most ions with two or more negative charges don't bind their last electrons, which only the basis holds in. CCSD(T) is a composite estimate of its basis limit in a vacuum, with ωB97M-V's solvation energy added: Hartree–Fock in quadruple zeta, MP2's correlation extrapolated from triple and quadruple zeta (both by PySCF), and Psi4's DLPNO-CCSD(T) less its local MP2 in triple zeta, with its normal cut-offs, but for a tight one on pairs and looser ones on triples. The bases are jun-cc-pV(n+d)Z for H, B to F and Al to Cl, cc-pwCVnZ for the d block, and aug-cc-pwCVnZ less its highest diffuse shell for the heavier p block, with core potentials from Cu on. The d block's outer cores and the heavier p block's d shells are correlated, and other cores are frozen. On 14 small reactions of ours, the local approximation was 0.014 eV (0.6% of their mean size) from canonical CCSD(T) on average, and at most 0.04 eV (3%), and bound every complex a little too weakly.", "charges_and_bond_orders": "Charges, Wiberg's bond orders (both in intrinsic atomic orbitals) and frontier levels are ωB97M-V's in SMD. Atoms are numbered by their lines in that point's own structure, and angles are in degrees.", "free_energies": "A free energy adds to each method's energy the zero-point and thermal terms of a rigid rotor and harmonic oscillator, with Grimme's free-rotor entropy for soft modes, at 1 mol/L. Each state is the lowest arrangement that was found for it, with no symmetry number or entropy of conformers, so values are for one bond. Changes of conformer and of hydrogen bonds, the moves of protons away from an intermediate's centre or within the reactants' and products' complexes, and a metal's uptake of water are all taken to be fast.", "barriers_and_rates": "The barrier is the largest rise in free energy along the path, from the separate reactants, their complex, or any intermediate that is reached before that rise's top. B3LYP-D4, with estimated thermal terms, judges which minima off the path are so reached. But where such a minimum seemed deep enough to raise the barrier, and its way in lay within about 30 kJ/mol of that top, ωB97M-V at 25 °C settles it for all methods. Every method's barrier is along the path that is lowest by ωB97M-V, which needn't be its own lowest. Rates are Eyring's, with no tunnelling or recrossing. The continuum is that of pure water at 25 °C at every temperature, which is a rough stand-in for a hot or concentrated bath, and its own entropy is counted in the energy. Bringing molecules together costs a gas's entropy here, so a barrier from the separate reactants probably grows too fast with temperature, by roughly 15 kJ/mol in 100 K, and these rates give no reliable activation energy."}, "known_errors": "These calculations missed their check against measurements, in every method. On 31 measured rates of molecules in water, ωB97M-V's barriers are 13 kJ/mol (17%) off on average, which is over a hundredfold in rate. It orders 49 of 53 clearly different pairs of molecules' rates rightly, but its differences are about as far off as the measured ones are large. Against 19 etch rates of Si, Ge and their compounds, each taken as one site's barrier, it's 27 kJ/mol (30%) off, and orders only 16 of 21 clear pairs rightly, so it doesn't predict selectivities. Its 22 activation energies are 30 kJ/mol (51%) too low on average. No molecule tested an oxidation, fluoride's attack on Si, or any bond of Si or Ge but Si–O, and nothing tested HfO₂, ZrO₂, a low-k film or any III–V compound but AlN. For metals, ωB97M-V's barriers are 15 kJ/mol (29%) too low on average for eight exchanges on dissolved Al and Ga. Against nine etch rates of metals' oxides they are 44 (54%) too low, and order only 8 of 14 clear pairs rightly. In our own tests, three new searches in place of the one, with an earlier and less thorough way of following them up, moved 102 barriers by 4 kJ/mol (6%) on average, 13 of them by over 10, and by at most 26. Converging and vibrating the structures again in a triple-zeta basis on every atom moved 21 smaller cases' barriers by 1.2 kJ/mol (1.4%) on average, and by at most 4. The forces leave out the grid's response. Adding it, on a finer grid, moved 34 structures' free energies by 0.3 kJ/mol on average (0.4% of a typical barrier), and by at most 3.", "separate_reactants": {"about": "The zero of every level is the cluster alone at 1 mol/L, and the etchant together with its waters at 1 mol/L, each in the continuum. Its metal has taken up no more water there, so the other levels include any that it then binds.", "cluster": {"centre": "Mo6", "centre's_charge": 1.97, "centre's_neighbours": [{"atoms": "Mo6–O5", "group": "O(Mo), which leaves", "length_ang": 1.88, "bond_order": 0.76, "charge": -0.8, "hydrogen_bonds_accepted": 0}, {"atoms": "Mo6–O7", "group": "O", "length_ang": 1.697, "bond_order": 1.72, "charge": -0.62, "hydrogen_bonds_accepted": 0, "angle_from_the_leaving_atom": 110}, {"atoms": "Mo6–O8", "group": "O", "length_ang": 1.695, "bond_order": 1.73, "charge": -0.61, "hydrogen_bonds_accepted": 0, "angle_from_the_leaving_atom": 108}, {"atoms": "Mo6–O9", "group": "OH", "length_ang": 1.867, "bond_order": 0.87, "charge": -0.77, "hydrogen_bonds_accepted": 0, "angle_from_the_leaving_atom": 111}], "highest_filled_eV": -11.493, "lowest_empty_eV": -0.696, "imaginary_modes_counted_as_real_per_cm": ["28i"]}, "etchant_with_its_waters": {"molecules": "HF + 6 H₂O", "highest_filled_eV": -11.589}}, "mechanism": "binding first: the metal takes a new group, beside its waters or in place of one, and the bond breaks afterwards", "lowest_path_found": [{"point": "the reactants' complex", "molecules": "Mo₂H₁₀O₁₁ + HF + 2 H₂O", "free_energy_at_25_C_kJ_per_mol": {"ωB97M-V": 2.5, "PBE0-D3(BJ)": 22.0, "r²SCAN-D4": -4.3, "LC-ωPBE-D3(BJ)": 5.4, "ωB97M-V in C-PCM": -22.2}, "energy_without_thermal_terms_by_ωB97M-V_kJ_per_mol": -83.9, "centre": "Mo6", "centre's_charge": 1.88, "centre's_neighbours": [{"atoms": "Mo6–O5", "group": "O(Mo), which leaves", "length_ang": 1.877, "bond_order": 0.81, "charge": -0.79, "hydrogen_bonds_accepted": 0}, {"atoms": "Mo6–O7", "group": "O", "length_ang": 1.703, "bond_order": 1.74, "charge": -0.6, "hydrogen_bonds_accepted": 0, "angle_from_the_leaving_atom": 101}, {"atoms": "Mo6–O8", "group": "O", "length_ang": 1.704, "bond_order": 1.73, "charge": -0.6, "hydrogen_bonds_accepted": 0, "angle_from_the_leaving_atom": 102}, {"atoms": "Mo6–O9", "group": "OH₂", "length_ang": 2.34, "bond_order": 0.19, "charge": -0.73, "hydrogen_bonds_accepted": 1, "angle_from_the_leaving_atom": 78}, {"atoms": "Mo6–O13", "group": "OH", "length_ang": 2.008, "bond_order": 0.54, "charge": -0.8, "hydrogen_bonds_accepted": 1, "angle_from_the_leaving_atom": 150}, {"atoms": "Mo6–O16", "group": "OH₂", "length_ang": 2.378, "bond_order": 0.17, "charge": -0.72, "hydrogen_bonds_accepted": 1, "angle_from_the_leaving_atom": 80}]}, {"point": "saddle 1", "what": "Between the two ends of its descents, Mo6–F10 forms and H19 moves from F10 to O15.", "unstable_mode_per_cm": "69i", "that_mode_mostly_changes": ["Mo6–F10", "O15–H19"], "free_energy_at_25_C_kJ_per_mol": {"ωB97M-V": 6.4, "PBE0-D3(BJ)": 24.3, "r²SCAN-D4": -3.5, "LC-ωPBE-D3(BJ)": 13.0, "ωB97M-V in C-PCM": -19.1}, "energy_without_thermal_terms_by_ωB97M-V_kJ_per_mol": -75.6, "centre": "Mo6", "centre's_charge": 1.89, "centre's_neighbours": [{"atoms": "Mo6–O5", "group": "O(Mo), which leaves", "length_ang": 1.865, "bond_order": 0.81, "charge": -0.8, "hydrogen_bonds_accepted": 0}, {"atoms": "Mo6–O7", "group": "OH", "length_ang": 1.915, "bond_order": 0.77, "charge": -0.82, "hydrogen_bonds_accepted": 0, "angle_from_the_leaving_atom": 137}, {"atoms": "Mo6–O8", "group": "O", "length_ang": 1.713, "bond_order": 1.66, "charge": -0.64, "hydrogen_bonds_accepted": 1, "angle_from_the_leaving_atom": 101}, {"atoms": "Mo6–O9", "group": "O", "length_ang": 1.705, "bond_order": 1.69, "charge": -0.64, "hydrogen_bonds_accepted": 0, "angle_from_the_leaving_atom": 105}, {"atoms": "Mo6–F10", "group": "FH", "length_ang": 2.675, "bond_order": 0.07, "charge": -0.57, "hydrogen_bonds_accepted": 1, "angle_from_the_leaving_atom": 73}, {"atoms": "Mo6–O14", "group": "OH₂", "length_ang": 2.435, "bond_order": 0.16, "charge": -0.77, "hydrogen_bonds_accepted": 0, "angle_from_the_leaving_atom": 78}], "other_changing_bonds": [{"atoms": "F10–H19", "length_ang": 1.113, "bond_order": 0.43}, {"atoms": "O15–H19", "length_ang": 1.239, "bond_order": 0.39}]}, {"point": "intermediate 1", "what": "an intermediate with the bond whole, and a new group other than water on the metal", "molecules": "Mo₂H₉O₁₀F + 3 H₂O", "free_energy_at_25_C_kJ_per_mol": {"ωB97M-V": -28.6, "PBE0-D3(BJ)": -3.7, "r²SCAN-D4": -32.2, "LC-ωPBE-D3(BJ)": -21.7, "ωB97M-V in C-PCM": -63.5}, "energy_without_thermal_terms_by_ωB97M-V_kJ_per_mol": -118.0, "centre": "Mo6", "centre's_charge": 1.92, "centre's_neighbours": [{"atoms": "Mo6–O5", "group": "O(Mo), which leaves", "length_ang": 1.863, "bond_order": 0.85, "charge": -0.8, "hydrogen_bonds_accepted": 0}, {"atoms": "Mo6–O7", "group": "O", "length_ang": 1.705, "bond_order": 1.73, "charge": -0.61, "hydrogen_bonds_accepted": 0, "angle_from_the_leaving_atom": 102}, {"atoms": "Mo6–O8", "group": "O", "length_ang": 1.716, "bond_order": 1.65, "charge": -0.64, "hydrogen_bonds_accepted": 1, "angle_from_the_leaving_atom": 100}, {"atoms": "Mo6–O9", "group": "OH₂", "length_ang": 2.294, "bond_order": 0.22, "charge": -0.75, "hydrogen_bonds_accepted": 0, "angle_from_the_leaving_atom": 80}, {"atoms": "Mo6–F10", "group": "F", "length_ang": 1.942, "bond_order": 0.54, "charge": -0.59, "hydrogen_bonds_accepted": 0, "angle_from_the_leaving_atom": 150}, {"atoms": "Mo6–O16", "group": "OH₂", "length_ang": 2.384, "bond_order": 0.17, "charge": -0.76, "hydrogen_bonds_accepted": 0, "angle_from_the_leaving_atom": 81}]}, {"point": "saddle 2", "what": "Between the two ends of its descents, H24 moves from O13 to O5.", "unstable_mode_per_cm": "169i", "that_mode_mostly_changes": ["O13–H24", "O5–H24"], "free_energy_at_25_C_kJ_per_mol": {"ωB97M-V": -2.1, "PBE0-D3(BJ)": 3.1, "r²SCAN-D4": -16.9, "LC-ωPBE-D3(BJ)": 0.7, "ωB97M-V in C-PCM": -7.7}, "energy_without_thermal_terms_by_ωB97M-V_kJ_per_mol": -86.5, "centre": "Mo6", "centre's_charge": 1.92, "centre's_neighbours": [{"atoms": "Mo6–O5", "group": "OH(Mo), which leaves", "length_ang": 2.428, "bond_order": 0.15, "charge": -0.79, "hydrogen_bonds_accepted": 0}, {"atoms": "Mo6–O7", "group": "O", "length_ang": 1.702, "bond_order": 1.74, "charge": -0.6, "hydrogen_bonds_accepted": 0, "angle_from_the_leaving_atom": 170}, {"atoms": "Mo6–O8", "group": "O", "length_ang": 1.7, "bond_order": 1.75, "charge": -0.59, "hydrogen_bonds_accepted": 0, "angle_from_the_leaving_atom": 84}, {"atoms": "Mo6–O9", "group": "OH₂", "length_ang": 2.329, "bond_order": 0.2, "charge": -0.75, "hydrogen_bonds_accepted": 0, "angle_from_the_leaving_atom": 82}, {"atoms": "Mo6–F10", "group": "F", "length_ang": 1.924, "bond_order": 0.56, "charge": -0.57, "hydrogen_bonds_accepted": 0, "angle_from_the_leaving_atom": 76}, {"atoms": "Mo6–O16", "group": "OH", "length_ang": 1.912, "bond_order": 0.76, "charge": -0.79, "hydrogen_bonds_accepted": 1, "angle_from_the_leaving_atom": 80}], "other_changing_bonds": [{"atoms": "O5–H24", "length_ang": 1.107, "bond_order": 0.53}, {"atoms": "O13–H24", "length_ang": 1.351, "bond_order": 0.3}]}, {"point": "intermediate 2", "what": "an intermediate with the bond whole, and a new group other than water on the metal", "molecules": "Mo₂H₉O₁₀F + 3 H₂O", "free_energy_at_25_C_kJ_per_mol": {"ωB97M-V": -8.0, "PBE0-D3(BJ)": 18.3, "r²SCAN-D4": -10.9, "LC-ωPBE-D3(BJ)": -1.9, "ωB97M-V in C-PCM": -29.8}, "energy_without_thermal_terms_by_ωB97M-V_kJ_per_mol": -102.6, "centre": "Mo6", "centre's_charge": 1.94, "centre's_neighbours": [{"atoms": "Mo6–O5", "group": "OH(Mo), which leaves", "length_ang": 1.95, "bond_order": 0.64, "charge": -0.81, "hydrogen_bonds_accepted": 0}, {"atoms": "Mo6–O7", "group": "O", "length_ang": 1.696, "bond_order": 1.8, "charge": -0.56, "hydrogen_bonds_accepted": 0, "angle_from_the_leaving_atom": 98}, {"atoms": "Mo6–O8", "group": "O", "length_ang": 1.707, "bond_order": 1.7, "charge": -0.6, "hydrogen_bonds_accepted": 1, "angle_from_the_leaving_atom": 97}, {"atoms": "Mo6–O9", "group": "OH₂", "length_ang": 2.323, "bond_order": 0.2, "charge": -0.76, "hydrogen_bonds_accepted": 0, "angle_from_the_leaving_atom": 83}, {"atoms": "Mo6–F10", "group": "F", "length_ang": 1.919, "bond_order": 0.58, "charge": -0.56, "hydrogen_bonds_accepted": 0, "angle_from_the_leaving_atom": 152}, {"atoms": "Mo6–O16", "group": "OH₂", "length_ang": 2.287, "bond_order": 0.23, "charge": -0.76, "hydrogen_bonds_accepted": 0, "angle_from_the_leaving_atom": 78}]}, {"point": "saddle 3", "what": "Between the two ends of its descents, Mo6–O5 breaks.", "unstable_mode_per_cm": "41i", "that_mode_mostly_changes": ["O5–Mo6"], "free_energy_at_25_C_kJ_per_mol": {"ωB97M-V": 22.5, "PBE0-D3(BJ)": 31.8, "r²SCAN-D4": 6.6, "LC-ωPBE-D3(BJ)": 27.2, "ωB97M-V in C-PCM": -0.7}, "energy_without_thermal_terms_by_ωB97M-V_kJ_per_mol": -61.9, "centre": "Mo6", "centre's_charge": 1.96, "centre's_neighbours": [{"atoms": "Mo6–O5", "group": "OH(Mo), which leaves", "length_ang": 2.792, "bond_order": 0.08, "charge": -0.81, "hydrogen_bonds_accepted": 0}, {"atoms": "Mo6–O7", "group": "O", "length_ang": 1.73, "bond_order": 1.5, "charge": -0.73, "hydrogen_bonds_accepted": 1, "angle_from_the_leaving_atom": 74}, {"atoms": "Mo6–O8", "group": "O", "length_ang": 1.748, "bond_order": 1.38, "charge": -0.74, "hydrogen_bonds_accepted": 2, "angle_from_the_leaving_atom": 76}, {"atoms": "Mo6–O9", "group": "O", "length_ang": 1.731, "bond_order": 1.5, "charge": -0.73, "hydrogen_bonds_accepted": 1, "angle_from_the_leaving_atom": 73}, {"atoms": "Mo6–F10", "group": "F", "length_ang": 1.887, "bond_order": 0.64, "charge": -0.53, "hydrogen_bonds_accepted": 0, "angle_from_the_leaving_atom": 178}]}, {"point": "the products' complex", "molecules": "MoH₇O₆⁺ + MoH₂O₄F⁻ + 3 H₂O", "free_energy_at_25_C_kJ_per_mol": {"ωB97M-V": 0.1, "PBE0-D3(BJ)": 17.5, "r²SCAN-D4": -5.7, "LC-ωPBE-D3(BJ)": 6.0, "ωB97M-V in C-PCM": -17.3}, "energy_without_thermal_terms_by_ωB97M-V_kJ_per_mol": -89.2, "centre": "Mo6", "centre's_charge": 1.94, "centre's_neighbours": [{"atoms": "Mo6–O5", "group": "OH₂(Mo), which leaves", "length_ang": 3.847, "bond_order": 0, "charge": -0.72, "hydrogen_bonds_accepted": 0}, {"atoms": "Mo6–O7", "group": "O", "length_ang": 1.744, "bond_order": 1.41, "charge": -0.74, "hydrogen_bonds_accepted": 2}, {"atoms": "Mo6–O8", "group": "O", "length_ang": 1.728, "bond_order": 1.53, "charge": -0.71, "hydrogen_bonds_accepted": 1}, {"atoms": "Mo6–O9", "group": "O", "length_ang": 1.744, "bond_order": 1.45, "charge": -0.72, "hydrogen_bonds_accepted": 2}, {"atoms": "Mo6–F10", "group": "F", "length_ang": 1.913, "bond_order": 0.58, "charge": -0.57, "hydrogen_bonds_accepted": 0}, {"atoms": "Mo6–O12", "group": "OH₂", "length_ang": 2.459, "bond_order": 0.15, "charge": -0.75, "hydrogen_bonds_accepted": 0}]}], "barrier": {"at_25_C_kJ_per_mol": {"ωB97M-V": 51.0, "PBE0-D3(BJ)": 35.5, "r²SCAN-D4": 38.8, "LC-ωPBE-D3(BJ)": 48.9, "ωB97M-V in C-PCM": 62.8}, "range_over_the_methods_kJ_per_mol": 27.3, "that_range_as_percent_of_ωB97M-V's_barrier": 53, "by_ωB97M-V_it_runs": "from intermediate 1 to saddle 3", "its_parts_by_ωB97M-V_kJ_per_mol": {"energy_in_a_vacuum": 15.0, "the_continuum": 41.0, "zero_point_energy": -6.2, "thermal_enthalpy": -3.1, "minus_T_times_entropy": 4.4}, "the_same_rise_by_the_structures'_B3LYP-D4_kJ_per_mol": 42.0}, "rates": [{"celsius": 25, "barrier_by_ωB97M-V_kJ_per_mol": 51.0, "log10_of_the_rate_per_second_with_1_mol_per_L_of_etchant": {"ωB97M-V": 3.9, "PBE0-D3(BJ)": 6.6, "r²SCAN-D4": 6.0, "LC-ωPBE-D3(BJ)": 4.2, "ωB97M-V in C-PCM": 1.8}}, {"celsius": 80, "barrier_by_ωB97M-V_kJ_per_mol": 52.0, "log10_of_the_rate_per_second_with_1_mol_per_L_of_etchant": {"ωB97M-V": 5.2, "PBE0-D3(BJ)": 6.3, "r²SCAN-D4": 7.0, "LC-ωPBE-D3(BJ)": 5.5, "ωB97M-V in C-PCM": 3.4}}], "another_path": {"mechanism": "binding first: the metal takes a new group, beside its waters or in place of one, and the bond breaks afterwards", "points": ["the reactants' complex", "saddle 1", "intermediate 1", {"point": "saddle 4", "what": "Between the two ends of its descents, Mo6–O5 breaks.", "unstable_mode_per_cm": "72i", "that_mode_mostly_changes": ["O5–Mo6"], "free_energy_at_25_C_kJ_per_mol": {"ωB97M-V": 26.7, "PBE0-D3(BJ)": 35.2, "r²SCAN-D4": 10.9, "LC-ωPBE-D3(BJ)": 31.5, "ωB97M-V in C-PCM": 7.7}, "energy_without_thermal_terms_by_ωB97M-V_kJ_per_mol": -65.1, "centre": "Mo6", "centre's_charge": 1.95, "centre's_neighbours": [{"atoms": "Mo6–O5", "group": "O(Mo), which leaves", "length_ang": 2.671, "bond_order": 0.11, "charge": -0.69, "hydrogen_bonds_accepted": 0}, {"atoms": "Mo6–O7", "group": "O", "length_ang": 1.732, "bond_order": 1.5, "charge": -0.73, "hydrogen_bonds_accepted": 1, "angle_from_the_leaving_atom": 75}, {"atoms": "Mo6–O8", "group": "O", "length_ang": 1.75, "bond_order": 1.37, "charge": -0.74, "hydrogen_bonds_accepted": 2, "angle_from_the_leaving_atom": 78}, {"atoms": "Mo6–O9", "group": "O", "length_ang": 1.733, "bond_order": 1.49, "charge": -0.73, "hydrogen_bonds_accepted": 1, "angle_from_the_leaving_atom": 75}, {"atoms": "Mo6–F10", "group": "F", "length_ang": 1.888, "bond_order": 0.63, "charge": -0.53, "hydrogen_bonds_accepted": 0, "angle_from_the_leaving_atom": 178}]}, "the products' complex"], "barrier_at_25_C_kJ_per_mol": {"ωB97M-V": 55.3, "PBE0-D3(BJ)": 38.9, "r²SCAN-D4": 43.2, "LC-ωPBE-D3(BJ)": 53.2, "ωB97M-V in C-PCM": 71.2}}, "net_reaction": {"about": "That bond's reaction with the neutral reagent, between separate molecules in the continuum with no explicit water, each at 1 mol/L but for water, which is pure. Against eight measured equilibria, ωB97M-V's net reactions are 28 kJ/mol (109%) too favourable for the four in which HF replaces a borate's OH, and 6 (47%) off on average for the rest. Against the NBS tables (Wagman et al., J. Phys. Chem. Ref. Data 11, Suppl. 2, 1982), ωB97M-V in SMD hydrates a lone HF 14 kJ/mol (43%) too weakly, and a water 4 kJ/mol (16%) too strongly, which by itself makes the side with HF too high.", "smiles": "F + [O]=[Mo](=[O])([OH])[O][Mo](=[O])(=[O])[OH] >> [O]=[Mo](=[O])([OH])[F] + [O]=[Mo](=[O])([OH])[OH]", "free_energy_at_25_C_kJ_per_mol": {"ωB97M-V": -15.1, "PBE0-D3(BJ)": -8.4, "r²SCAN-D4": -15.9, "LC-ωPBE-D3(BJ)": -12.6, "CCSD(T)": 0.5, "ωB97M-V in C-PCM": -13.3}, "energy_without_thermal_terms_by_ωB97M-V_kJ_per_mol": -7.0}, "starts_in_the_search": 9828, "series": ["MO₂(OH)–OMO₂OH, in which what changes is the element M", "MoO₂(OH)–OMoO₂OH with each etchant"], "structures_ang": {"the separate cluster": ["O 0.013 0.832 -2.370", "Mo 0.244 -0.690 -1.662", "O 1.974 -1.318 -1.981", "O -0.847 -1.778 -2.377", "O -0.124 -0.597 0.179", "Mo -0.273 0.577 1.640", "O 0.750 1.913 1.423", "O 0.221 -0.248 3.037", "O -2.016 1.222 1.820", "H 2.702 -0.685 -2.125", "H -2.645 0.774 2.417"], "the reactants' complex": ["O 3.566 -1.725 0.411", "Mo 2.442 -1.094 -0.702", "O 2.046 -2.418 -1.728", "O 3.718 -0.142 -1.792", "O 0.851 -1.094 0.356", "Mo -0.800 -0.747 1.181", "O -1.406 -2.330 1.355", "O -0.327 -0.275 2.749", "O -1.363 -0.711 -1.090", "F -3.244 1.776 2.863", "O 2.458 0.987 0.357", "O -0.649 -2.993 -2.166", "O -2.573 0.194 1.201", "O 1.004 0.251 -2.059", "O -0.993 3.247 2.362", "O -0.190 1.469 0.571", "H 0.069 0.046 -1.822", "H -1.193 -1.611 -1.511", "H -0.889 -3.760 -1.623", "H 2.932 1.673 -0.138", "H 1.526 1.309 0.466", "H 0.323 -2.896 -2.055", "H 3.389 0.394 -2.531", "H -3.315 -0.265 0.776", "H -2.976 1.078 2.151", "H -0.485 2.159 1.238", "H -2.260 -0.437 -1.338", "H -0.393 3.272 3.123", "H -1.815 2.826 2.694", "H -0.527 1.758 -0.293", "H 1.079 0.058 -3.006"], "saddle 1": ["O -1.327 1.992 -1.149", "Mo -1.392 1.402 0.465", "O -1.295 2.784 1.459", "O -3.287 1.112 0.668", "O 0.429 0.800 0.560", "Mo 1.939 -0.021 1.282", "O 3.393 -1.090 0.640", "O 1.228 -1.129 2.377", "O 2.640 1.170 2.281", "F 0.882 -1.722 -0.490", "O 1.001 1.519 -2.545", "O -1.478 0.098 2.463", "O -1.608 -0.773 -0.338", "O 2.881 1.237 -0.578", "O 1.429 -1.075 -2.684", "O -3.055 -2.020 1.649", "H 2.225 1.421 -1.296", "H 3.947 -0.644 -0.024", "H 1.144 -1.439 -1.534", "H 1.110 2.101 -3.313", "H -2.862 -2.924 1.945", "H -0.626 -0.325 2.681", "H -2.102 -0.654 2.342", "H -0.721 -1.198 -0.397", "H -2.142 -1.343 0.262", "H 3.174 2.108 -0.268", "H -3.707 0.433 0.116", "H 0.847 -1.520 -3.323", "H 1.227 -0.094 -2.741", "H 0.131 1.745 -2.141", "H -4.023 -1.953 1.634"], "intermediate 1": ["O 3.120 0.141 -1.456", "Mo 1.445 0.286 -1.179", "O 0.729 -0.829 -2.271", "O 1.168 1.937 -2.095", "O 1.285 -0.775 0.432", "Mo 1.473 -1.077 2.261", "O 2.431 -2.487 2.281", "O 2.558 0.189 2.665", "O -0.436 -2.287 1.867", "F 0.688 -1.294 4.024", "O 1.949 1.909 0.504", "O -1.281 -2.720 -2.318", "O -1.449 2.846 -2.016", "O -0.684 0.848 -0.332", "O -2.048 -1.433 -0.092", "O -0.256 0.562 2.330", "H -1.151 1.551 -0.840", "H -0.978 -2.436 2.658", "H -0.538 -2.088 -2.438", "H 2.589 2.567 0.194", "H 2.321 1.530 1.326", "H -1.843 -2.601 -3.100", "H 0.270 2.336 -2.160", "H -2.033 2.678 -2.773", "H -1.650 3.750 -1.726", "H -1.278 0.048 -0.306", "H -1.059 -1.972 1.154", "H -3.003 -1.441 0.075", "H -1.897 -1.964 -0.920", "H -0.447 0.879 1.415", "H 0.003 1.347 2.837"], "saddle 2": ["O 0.291 -2.631 -1.869", "Mo 1.048 -1.265 -1.163", "O 2.549 -0.968 -1.923", "O 1.316 -1.567 0.648", "O -0.057 0.207 -1.358", "Mo 0.368 2.582 -1.083", "O 0.931 4.183 -0.962", "O -1.298 2.747 -1.377", "O 2.553 1.811 -0.838", "F 0.975 2.215 -2.871", "O -2.165 -2.900 -0.439", "O -1.849 0.643 1.657", "O -2.422 -0.205 -0.844", "O -0.892 -1.949 1.863", "O 2.475 0.749 1.630", "O 0.274 2.057 0.753", "H -1.421 -2.388 1.158", "H 2.752 1.431 0.053", "H -1.095 1.230 1.392", "H -1.399 -3.065 -1.025", "H -2.797 -3.616 -0.604", "H -2.376 1.141 2.300", "H 0.449 -1.769 1.193", "H -1.135 0.030 -1.180", "H -2.480 -1.188 -0.749", "H -1.259 -1.033 1.906", "H 2.812 1.122 -1.476", "H 3.029 0.757 2.425", "H 2.193 -0.179 1.472", "H 1.057 1.678 1.225", "H -2.426 0.136 0.087"], "intermediate 2": ["O -1.366 3.484 -0.257", "Mo -0.809 1.894 0.094", "O 0.927 2.023 0.261", "O -1.399 1.562 1.698", "O -0.502 -0.340 -0.214", "Mo -1.332 -2.009 0.356", "O -1.057 -2.899 -1.061", "O -2.956 -1.491 0.259", "O -1.309 -0.965 2.432", "F -1.498 -3.491 1.564", "O -2.816 1.145 -0.765", "O 3.123 1.387 -1.279", "O 1.294 -0.385 -2.132", "O -0.485 1.654 -2.171", "O 2.003 -0.059 1.794", "O 0.829 -2.308 1.041", "H -1.315 1.475 -2.643", "H -0.510 -1.136 2.955", "H 3.825 1.084 -0.683", "H -3.075 0.255 -0.444", "H -3.553 1.735 -0.537", "H 2.412 1.724 -0.685", "H 2.962 -0.037 1.653", "H 0.239 -0.485 -0.871", "H 1.549 -1.130 -2.694", "H 0.129 0.915 -2.405", "H -1.337 0.023 2.293", "H 2.116 0.118 -1.893", "H 1.647 0.687 1.258", "H 1.309 -1.471 1.327", "H 0.957 -2.959 1.749"], "saddle 3": ["O -1.698 3.140 -1.391", "Mo -1.443 1.559 -0.314", "O -2.232 0.352 -1.280", "O -2.555 1.904 0.924", "O -0.213 0.428 0.613", "Mo 2.522 -0.048 0.909", "O 1.728 -1.341 1.740", "O 2.277 -0.101 -0.821", "O 2.207 1.511 1.593", "F 4.365 -0.353 1.173", "O -0.622 -2.651 1.320", "O 0.983 -2.058 -2.215", "O 0.367 1.470 -1.843", "O -1.211 -0.447 2.961", "O 0.126 3.046 0.624", "O -1.288 -2.108 -1.106", "H -2.133 -0.164 3.055", "H 0.103 1.077 -2.689", "H 0.920 2.571 0.966", "H 0.291 -2.290 1.452", "H -0.567 -3.603 1.502", "H 1.504 -1.365 -1.737", "H 0.957 -1.772 -3.142", "H -1.013 3.352 -2.046", "H 1.116 0.911 -1.514", "H -0.552 0.169 1.514", "H -1.257 -1.356 2.600", "H 0.451 3.752 0.043", "H -1.068 -2.319 -0.126", "H -0.374 -2.076 -1.605", "H -1.691 -1.188 -1.160"], "the products' complex": ["O -0.708 1.625 -1.154", "Mo -2.580 0.780 -0.113", "O -3.126 0.379 -1.673", "O -3.704 0.090 0.957", "O -1.338 -0.950 -0.098", "Mo 2.227 0.238 0.723", "O 1.084 -1.028 1.085", "O 2.696 0.141 -0.937", "O 1.261 1.688 0.813", "F 3.558 0.739 2.002", "O -1.282 1.198 1.673", "O 3.762 -1.663 0.999", "O -3.013 2.625 -0.012", "O 0.739 0.105 -2.874", "O -0.740 -0.919 3.198", "O -0.832 -2.052 -2.389", "H -0.285 1.061 -1.852", "H -0.464 -0.942 0.373", "H 0.032 -1.102 2.620", "H -1.183 0.436 2.312", "H -0.356 1.484 1.480", "H -1.185 -1.399 -0.996", "H 3.544 -2.392 0.396", "H 0.031 1.850 -0.548", "H -3.166 2.997 0.874", "H 1.538 0.085 -2.296", "H 1.027 0.464 -3.727", "H -0.364 -0.698 4.065", "H -1.608 -2.062 -2.969", "H 4.689 -1.448 0.806", "H -0.251 -1.331 -2.735"], "saddle 4": ["O -0.401 2.533 -0.059", "Mo -1.505 0.539 -0.187", "O -2.011 -1.036 -0.783", "O -2.956 1.283 0.375", "O -0.584 0.163 1.228", "Mo 1.956 0.340 2.035", "O 1.167 -0.601 3.257", "O 2.113 -0.460 0.487", "O 1.408 1.980 1.919", "F 3.733 0.489 2.654", "O 1.567 -3.023 -0.231", "O 0.417 0.255 -1.448", "O -1.879 1.451 -2.240", "O 0.121 3.229 -2.661", "O -0.740 -2.570 2.904", "O -0.905 -3.043 0.389", "H 0.339 2.457 0.589", "H -1.201 2.106 -2.549", "H -0.885 -2.830 1.397", "H 1.738 -3.100 -1.183", "H 1.841 -2.104 0.014", "H 0.336 -0.476 -2.080", "H 1.140 -0.008 -0.821", "H -0.035 2.892 -0.900", "H -2.737 1.901 -2.299", "H -0.043 4.120 -3.009", "H 0.920 2.914 -3.112", "H -1.566 -2.218 3.272", "H -0.070 -1.859 3.050", "H 0.083 -3.058 0.085", "H -1.360 -2.265 -0.095"]}, "run_times": ["search by a learned potential (OrbMol-v2) plus a model of solvation (31 atoms): 602 s on 32 vCPUs (AMD EPYC).", "convergence of saddles, with the descents to their ends, by B3LYP-D4 in C-PCM water, in PySCF, 12 runs (31 atoms): 269 to 3,477 s each on 16 vCPUs (AMD EPYC, Intel Xeon).", "relaxation of the lowest candidates by B3LYP-D4 in C-PCM water, in PySCF, 14 runs (31 atoms): 173 to 1,367 s each on 16 vCPUs (AMD EPYC, Intel Xeon).", "search by a learned potential (OrbMol-v2) plus a model of solvation, 5 runs (11 to 31 atoms): 103 to 1,235 s each on 16 vCPUs (AMD EPYC, Intel Xeon).", "vibrations by B3LYP-D4 in C-PCM water, in PySCF, 14 runs (31 atoms): 1,093 to 1,721 s each on 32 vCPUs (AMD EPYC, Intel Xeon).", "def2-TZVPD single points in PySCF, in four functionals in SMD water, and in ωB97M-V also in C-PCM and a vacuum, 21 runs (31 atoms): 1,441 to 2,306 s each on 8 vCPUs (AMD EPYC, Intel Xeon).", "relaxation of the lowest candidates by B3LYP-D4 in C-PCM water, in PySCF (11 atoms): 548 s on 8 vCPUs (Intel Xeon).", "vibrations by B3LYP-D4 in C-PCM water, in PySCF, 2 runs (11 to 20 atoms): 165 to 299 s each on 16 vCPUs (AMD EPYC, Intel Xeon).", "relaxation of the lowest candidates by B3LYP-D4 in C-PCM water, in PySCF, 8 runs (2 to 20 atoms): 12 to 297 s each on 4 vCPUs (AMD EPYC, Intel Xeon).", "search by a learned potential (OrbMol-v2) plus a model of solvation, 3 runs (2 to 7 atoms): 11 to 157 s each on 4 vCPUs (AMD EPYC).", "vibrations by B3LYP-D4 in C-PCM water, in PySCF, 3 runs (2 to 7 atoms): 7 to 69 s each on 4 vCPUs (AMD EPYC, Intel Xeon).", "def2-TZVPD single points in PySCF, in four functionals in SMD water, and in ωB97M-V also in C-PCM and a vacuum, 5 runs (2 to 20 atoms): 11 to 608 s each on 4 vCPUs (AMD EPYC, Intel Xeon)."]}